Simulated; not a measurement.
{"formula": "NaCuCoO4", "space_group": "P2/m", "property": "plasma frequency and Fermi velocity", "method": {"name": "r²SCAN+U (U = 2.3 eV on Co)", "program": "The DFT code and BoltzTraP2 26.3.1", "known_error": "In our tests on 28 metals, its plasma frequencies missed the measured ones by 13% in the median and were mostly too high, most of all in the magnets Fe and FeSn, at 1.7 and 2.6 times the measured."}, "notes": ["BoltzTraP2 interpolated the bands from 1922 irreducible k-points. The sums over the Fermi surface are at 300 K, without spin–orbit coupling. The plasma frequency is Drude's, unscreened. All electrons are taken to have one mean free path λ, which isn't calculated. Correlations that make electrons heavier are left out.", "These figures depend on the U, and this method can leave a real Mott insulator metallic.", "These are the figures of the magnetic order that is given, and can change much with that order.", "The remaining notes are on the crystal's structure and ground state.", "r²SCAN binds monovalent Cu in oxides too weakly against divalent Cu and the metal, by about 0.1 eV for each Cu atom in our test against measurement. So it makes Cu₂O unstable against CuO and Cu, though the real one is stable.", "r²SCAN+U can choose the wrong magnetic order, or give one to a crystal that really has none."], "caution": "The crystal's structure or ground state is in some doubt; see the notes after the results.", "values": {"plasma_frequency_eV": 1.81, "rms_fermi_velocity_1e5_m_per_s": 1.8, "resistivity_times_mean_free_path_1e-16_ohm_m2": 28.2, "lowest_plasma_frequency_eV": 0.5, "highest_plasma_frequency_eV": 2.43, "resistivity_times_mean_free_path_along_best_axis_1e-16_ohm_m2": 15.9, "resistivity_times_mean_free_path_along_worst_axis_1e-16_ohm_m2": 325, "spin_polarisation_of_current_percent": 100}, "structure": {"cell": {"a": 4.853, "b": 2.862, "c": 5.709, "beta": 108.15}, "sites": [["Na", "1a", 0, 0, 0], ["Cu", "1f", 0, 0.5, 0.5], ["Co", "1g", 0.5, 0, 0.5], ["O", "2m", 0.2349, 0, 0.6803], ["O", "2n", 0.2727, 0.5, 0.3159]], "relaxed_in": "r²SCAN+U (U = 2.3 eV on Co)", "starting_structure": "a calculated one, made by putting other elements into a structure from the Materials Project or the Crystallography Open Database and relaxing it with the learned potential PET-OMat"}, "ground_state": {"method": "r²SCAN+U", "program": "dft", "energy_above_hull_meV_per_atom": 70, "magnetic_order": "ferromagnetic"}, "notes_on_the_results": {"notes": ["The plasma frequency is 2.43 eV along a, 1.92 along b and 0.50 normal to the ab plane, with a root mean square of 1.81.", "The resistivity times λ is 15.9 × 10⁻¹⁶ Ω m² along a, 24.7 along b and 325 normal to the ab plane, with a harmonic mean of 28.2.", "The mean plasma frequency is 1.81 eV for the majority spin and 0.01 eV for the minority spin, which add in squares. In these sums the two spins have 0.42 and 0.00 states per eV and atom. With one relaxation time, the current's spin polarisation is 100%, in favour of the majority spin.", "The remaining notes are on the crystal's structure and ground state.", "One compound that might be among its lowest competing phases, Cu₅Co₁₉O₃₂ (structure by analogy, space group R3m, with 56 atoms in its primitive cell), went uncalculated, so the energy above the hull may be too low.", "The crystal comes out as a metal with its U, which suits insulators: a U favours moments, and an order of charges or orbitals that would open a gap can be missed."]}, "run_times": {"this_property": ["r²SCAN+U single point with band energies, 6 runs (7 atoms, 1,280 k-points, spin-polarised): from 22 s (bands at 961 k-points) to 36 s (bands at 736 k-points) on 16 vCPUs (Intel Xeon), summing to 2.8 min.", "BoltzTraP2, band interpolation and Boltzmann transport, 3 runs (7 atoms, 4 bands): from 3 s (257 irreducible k-points) to 14 s (1,922 irreducible k-points) on 4 vCPUs (Intel Xeon), summing to 21 s.", "Together these used 45 vCPU-minutes."]}}